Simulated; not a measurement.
{"series": "Responses to fields and strains: HfO2 with 4 Al on cation sites and 2 anion vacancies, in a cell of 32 formula units, as a (111) film", "what_changes": "the strain", "about": "These values are gathered from the members' own records, and the series may have further members that aren't given here. A pair of members is compared in the methods that have both. The methods disagree on it if two put it in opposite orders, each by more than any stated margin, and it's otherwise too close to tell if one is within that margin. Signs are counted likewise. A percentage is null where the mean size is within the margin. Agreement between methods doesn't show that they're right.", "quantities": [{"quantity": "the polar phase's static permittivity normal to the film", "methods_and_checks": ["DFT, for one domain at 0 K, from structures that the learned potential PET-MAD proposed. Each functional has its own relaxations. Against measurements, the static permittivity of stress-free cells in r²SCAN+rVV10 had errors of −31 to +145% (8 values) in HfO2 and its alloys and −11 to +27% (6 values) in ZrO2 and its alloys."], "agreement": {"margin": 0.2, "all methods": {"on_each_pair's_order": {"agree": 0, "disagree": 0, "too_close_to_tell": 1}}, "r²SCAN against r²SCAN+rVV10": {"on_each_pair's_order": {"agree": 0, "disagree": 0, "too_close_to_tell": 1}, "mean_difference": -0.45, "mean_absolute_difference_as_percent_of_the_mean_size": 2.9}, "PBEsol against r²SCAN+rVV10": {"on_each_pair's_order": {"agree": 0, "disagree": 0, "too_close_to_tell": 1}, "mean_difference": 1.25, "mean_absolute_difference_as_percent_of_the_mean_size": 4.8}, "LDA against r²SCAN+rVV10": {"on_each_pair's_order": {"agree": 0, "disagree": 0, "too_close_to_tell": 1}, "mean_difference": -2.5, "mean_absolute_difference_as_percent_of_the_mean_size": 9.7}}}, {"quantity": "the polar phase's e33, in C/m²", "methods_and_checks": ["DFT, for one domain at 0 K, from structures that the learned potential PET-MAD proposed. Each functional has its own relaxations. Signs are for an axis along the polarisation, as counted from the fluorite structure. This quantity wasn't checked against measurements in HfO2 or ZrO2."]}, {"quantity": "the polar phase's d33 with its plane clamped, in pm/V", "methods_and_checks": ["DFT, for one domain at 0 K, from structures that the learned potential PET-MAD proposed. Each functional has its own relaxations. Signs are for an axis along the polarisation, as counted from the fluorite structure. This quantity wasn't checked against measurements in HfO2 or ZrO2."]}, {"quantity": "the tetragonal phase's static permittivity normal to the film, with its fourfold axis at about 55° to the film's normal", "methods_and_checks": ["DFT, for one domain at 0 K, from structures that the learned potential PET-MAD proposed. Each functional has its own relaxations. Against measurements, the static permittivity of stress-free cells in r²SCAN+rVV10 had errors of −31 to +145% (8 values) in HfO2 and its alloys and −11 to +27% (6 values) in ZrO2 and its alloys."], "agreement": {"margin": 0.2, "all methods": {"on_each_pair's_order": {"agree": 2, "disagree": 1}}, "r²SCAN against r²SCAN+rVV10": {"on_each_pair's_order": {"agree": 3, "disagree": 0}, "mean_difference": 0.633, "mean_absolute_difference_as_percent_of_the_mean_size": 2.7}, "PBEsol against r²SCAN+rVV10": {"on_each_pair's_order": {"agree": 2, "disagree": 0, "too_close_to_tell": 1}, "mean_difference": 1.73, "mean_absolute_difference_as_percent_of_the_mean_size": 7.3}, "LDA against r²SCAN+rVV10": {"on_each_pair's_order": {"agree": 2, "disagree": 1}, "mean_difference": 1.47, "mean_absolute_difference_as_percent_of_the_mean_size": 6.2}}}, {"quantity": "the monoclinic phase's static permittivity normal to the film, with its long axis (when stress-free) at about 55° to the film's normal, its twofold axis at about 55° to the film's normal and the normal within its acute angle"}]}